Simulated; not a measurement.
{"series": "Ions by the loss of Cp from MCpCl2, in the gas", "what_changes": "the central atom, M", "about": "These values are gathered from the members' own records, and the series may have further members that aren't given here. A pair of members is compared in the methods that have both. The methods disagree on it if two put it in opposite orders, each by more than any stated margin, and it's otherwise too close to tell if one is within that margin. Signs are counted likewise. A percentage is null where the mean size is within the margin. Agreement between methods doesn't show that they're right.", "quantities": [{"quantity": "the threshold at 0 K of dissociative attachment, with the electron on what is lost, in eV", "methods_and_checks": ["A threshold is the least energy that an electron has to bring for the parts at rest, with no barrier or resonance calculated, and a negative one means that the step gives out energy. Single points in PySCF, in a triple-zeta basis with diffuse functions (quadruple zeta for CCSD(T)), on ωB97X-D3(BJ) structures, with a shared spin–orbit shift and, unless the value is vertical, zero-point energy. A member may never have been made. Each ion has the lowest form that any start reached. Other isomers weren't searched for, and may lie lower. Thresholds of attachment aren't checked against measurements."], "members": [{"member": "e⁻ + TiCpCl2 → TiCl2 + Cp⁻", "ωB97M-V": 2.16, "PBE0-D3(BJ)": 2.27, "r²SCAN-D4": 2.36, "B2GP-PLYP-D3(BJ)": 2.31, "CCSD(T)": 2.48}, {"member": "e⁻ + ZrCpCl2 → ZrCl2 + Cp⁻", "ωB97M-V": 3.02, "PBE0-D3(BJ)": 2.97, "r²SCAN-D4": 2.89, "B2GP-PLYP-D3(BJ)": 3.1, "CCSD(T)": 3.1}, {"member": "e⁻ + HfCpCl2 → HfCl2 + Cp⁻", "note": "In the reference determinant of CCSD(T), HfCl2 is a mixture of spins (⟨S²⟩ is 0.51, against 0.00 for a pure singlet), which makes CCSD(T) and B2GP-PLYP-D3(BJ) less sure.", "ωB97M-V": 2.76, "PBE0-D3(BJ)": 2.95, "r²SCAN-D4": 3.0, "B2GP-PLYP-D3(BJ)": 2.96, "CCSD(T)": 2.82}, {"member": "e⁻ + MoCpCl2 → MoCl2 + Cp⁻", "ωB97M-V": 2.01, "PBE0-D3(BJ)": 2.01, "r²SCAN-D4": 1.98, "B2GP-PLYP-D3(BJ)": 2.12, "CCSD(T)": 2.14}, {"member": "e⁻ + BCpCl2 → BCl2 + Cp⁻", "ωB97M-V": 1.91, "PBE0-D3(BJ)": 1.78, "r²SCAN-D4": 1.62, "B2GP-PLYP-D3(BJ)": 1.81, "CCSD(T)": 1.88}, {"member": "e⁻ + AlCpCl2 → AlCl2 + Cp⁻", "ωB97M-V": 1.74, "PBE0-D3(BJ)": 1.63, "r²SCAN-D4": 1.55, "B2GP-PLYP-D3(BJ)": 1.57, "CCSD(T)": 1.62}, {"member": "e⁻ + GaCpCl2 → GaCl2 + Cp⁻", "ωB97M-V": 0.8, "PBE0-D3(BJ)": 0.84, "r²SCAN-D4": 0.81, "B2GP-PLYP-D3(BJ)": 0.91, "CCSD(T)": 0.91}, {"member": "e⁻ + InCpCl2 → InCl2 + Cp⁻", "ωB97M-V": 0.41, "PBE0-D3(BJ)": 0.4, "r²SCAN-D4": 0.36, "B2GP-PLYP-D3(BJ)": 0.47, "CCSD(T)": 0.47}, {"member": "e⁻ + SiCpCl2 → SiCl2 + Cp⁻", "ωB97M-V": -0.68, "PBE0-D3(BJ)": -0.32, "r²SCAN-D4": -0.29, "B2GP-PLYP-D3(BJ)": -0.46, "CCSD(T)": -0.51}], "agreement": {"margin": 0.05, "all methods": {"on_each_member's_sign": {"agree": 9, "disagree": 0}, "on_each_pair's_order": {"agree": 35, "disagree": 1}}, "PBE0-D3(BJ) against ωB97M-V": {"on_each_member's_sign": {"agree": 9, "disagree": 0}, "on_each_pair's_order": {"agree": 35, "disagree": 0, "too_close_to_tell": 1}, "mean_difference": 0.0444, "mean_absolute_difference_as_percent_of_the_mean_size": 6.5, "mean_absolute_difference_in_changes_between_members_as_percent_of_their_mean_size": 13.0}, "r²SCAN-D4 against ωB97M-V": {"on_each_member's_sign": {"agree": 9, "disagree": 0}, "on_each_pair's_order": {"agree": 35, "disagree": 1}, "mean_difference": 0.0167, "mean_absolute_difference_as_percent_of_the_mean_size": 9.9, "mean_absolute_difference_in_changes_between_members_as_percent_of_their_mean_size": 19.0}, "B2GP-PLYP-D3(BJ) against ωB97M-V": {"on_each_member's_sign": {"agree": 9, "disagree": 0}, "on_each_pair's_order": {"agree": 36, "disagree": 0}, "mean_difference": 0.0733, "mean_absolute_difference_as_percent_of_the_mean_size": 7.7, "mean_absolute_difference_in_changes_between_members_as_percent_of_their_mean_size": 10.7}, "CCSD(T) against ωB97M-V": {"on_each_member's_sign": {"agree": 9, "disagree": 0}, "on_each_pair's_order": {"agree": 36, "disagree": 0}, "mean_difference": 0.0867, "mean_absolute_difference_as_percent_of_the_mean_size": 7.0, "mean_absolute_difference_in_changes_between_members_as_percent_of_their_mean_size": 10.3}}}, {"quantity": "the threshold at 0 K of dissociative ionisation, in eV", "methods_and_checks": ["A threshold is the least energy that an electron has to bring for the parts at rest, with no barrier or resonance calculated, and a negative one means that the step gives out energy. Single points in PySCF, in a triple-zeta basis with diffuse functions (quadruple zeta for CCSD(T)), on ωB97X-D3(BJ) structures, with a shared spin–orbit shift and, unless the value is vertical, zero-point energy. A member may never have been made. Each ion has the lowest form that any start reached. Other isomers weren't searched for, and may lie lower. The check that follows covers only the members that are marked as within it. On 16 measured thresholds of dissociative ionisation (of halomethanes, three hydrides and three carbonyls), ωB97M-V is off by a mean of 0.25 eV (2.1%), which passes the limit of 3% that was set beforehand, as do its trends."], "members": [{"member": "e⁻ + ZrCpCl2 → ZrCl2⁺ + Cp + 2 e⁻", "ωB97M-V": 12.0, "PBE0-D3(BJ)": 11.93, "r²SCAN-D4": 11.78, "B2GP-PLYP-D3(BJ)": 12.17, "CCSD(T)": 12.17}, {"member": "e⁻ + HfCpCl2 → HfCl2⁺ + Cp + 2 e⁻", "ωB97M-V": 12.21, "PBE0-D3(BJ)": 12.09, "r²SCAN-D4": 12.03, "B2GP-PLYP-D3(BJ)": 12.27, "CCSD(T)": 12.25}, {"member": "e⁻ + MoCpCl2 → MoCl2⁺ + Cp + 2 e⁻", "ωB97M-V": 12.49, "PBE0-D3(BJ)": 12.38, "r²SCAN-D4": 12.19, "B2GP-PLYP-D3(BJ)": 12.52, "CCSD(T)": 12.57}, {"member": "e⁻ + BCpCl2 → BCl2⁺ + Cp + 2 e⁻", "ωB97M-V": 10.89, "PBE0-D3(BJ)": 10.96, "r²SCAN-D4": 10.79, "B2GP-PLYP-D3(BJ)": 10.95, "CCSD(T)": 11.03}, {"member": "e⁻ + AlCpCl2 → AlCl2⁺ + Cp + 2 e⁻", "ωB97M-V": 11.25, "PBE0-D3(BJ)": 11.3, "r²SCAN-D4": 11.2, "B2GP-PLYP-D3(BJ)": 11.22, "CCSD(T)": 11.25}, {"member": "e⁻ + GaCpCl2 → GaCl2⁺ + Cp + 2 e⁻", "ωB97M-V": 10.71, "PBE0-D3(BJ)": 10.75, "r²SCAN-D4": 10.77, "B2GP-PLYP-D3(BJ)": 10.86, "CCSD(T)": 10.85}, {"member": "e⁻ + InCpCl2 → InCl2⁺ + Cp + 2 e⁻", "ωB97M-V": 10.28, "PBE0-D3(BJ)": 10.27, "r²SCAN-D4": 10.29, "B2GP-PLYP-D3(BJ)": 10.44, "CCSD(T)": 10.4}, {"member": "e⁻ + SiCpCl2 → SiCl2⁺ + Cp + 2 e⁻", "ωB97M-V": 10.73, "PBE0-D3(BJ)": 10.87, "r²SCAN-D4": 10.73, "B2GP-PLYP-D3(BJ)": 10.87, "CCSD(T)": 10.92}], "agreement": {"margin": 0.05, "all methods": {"on_each_member's_sign": {"agree": 8, "disagree": 0}, "on_each_pair's_order": {"agree": 26, "disagree": 0, "too_close_to_tell": 2}}, "PBE0-D3(BJ) against ωB97M-V": {"on_each_member's_sign": {"agree": 8, "disagree": 0}, "on_each_pair's_order": {"agree": 27, "disagree": 0, "too_close_to_tell": 1}, "mean_difference": -0.00125, "mean_absolute_difference_as_percent_of_the_mean_size": 0.7, "mean_absolute_difference_in_changes_between_members_as_percent_of_their_mean_size": 11.5}, "r²SCAN-D4 against ωB97M-V": {"on_each_member's_sign": {"agree": 8, "disagree": 0}, "on_each_pair's_order": {"agree": 26, "disagree": 0, "too_close_to_tell": 2}, "mean_difference": -0.0975, "mean_absolute_difference_as_percent_of_the_mean_size": 1.0, "mean_absolute_difference_in_changes_between_members_as_percent_of_their_mean_size": 15.7}, "B2GP-PLYP-D3(BJ) against ωB97M-V": {"on_each_member's_sign": {"agree": 8, "disagree": 0}, "on_each_pair's_order": {"agree": 27, "disagree": 0, "too_close_to_tell": 1}, "mean_difference": 0.0925, "mean_absolute_difference_as_percent_of_the_mean_size": 0.9, "mean_absolute_difference_in_changes_between_members_as_percent_of_their_mean_size": 8.8}, "CCSD(T) against ωB97M-V": {"on_each_member's_sign": {"agree": 8, "disagree": 0}, "on_each_pair's_order": {"agree": 27, "disagree": 0, "too_close_to_tell": 1}, "mean_difference": 0.11, "mean_absolute_difference_as_percent_of_the_mean_size": 1.0, "mean_absolute_difference_in_changes_between_members_as_percent_of_their_mean_size": 8.0}}}, {"quantity": "the threshold at 0 K of dissociative attachment, with the electron on what remains, in eV", "methods_and_checks": ["A threshold is the least energy that an electron has to bring for the parts at rest, with no barrier or resonance calculated, and a negative one means that the step gives out energy. Single points in PySCF, in a triple-zeta basis with diffuse functions (quadruple zeta for CCSD(T)), on ωB97X-D3(BJ) structures, with a shared spin–orbit shift and, unless the value is vertical, zero-point energy. A member may never have been made. Each ion has the lowest form that any start reached. Other isomers weren't searched for, and may lie lower. Thresholds of attachment aren't checked against measurements."], "members": [{"member": "e⁻ + ZrCpCl2 → ZrCl2⁻ + Cp", "ωB97M-V": 3.24, "PBE0-D3(BJ)": 3.44, "r²SCAN-D4": 3.25, "B2GP-PLYP-D3(BJ)": 3.47, "CCSD(T)": 3.33}, {"member": "e⁻ + HfCpCl2 → HfCl2⁻ + Cp", "ωB97M-V": 3.29, "PBE0-D3(BJ)": 3.41, "r²SCAN-D4": 3.45, "B2GP-PLYP-D3(BJ)": 3.45, "CCSD(T)": 3.29}, {"member": "e⁻ + MoCpCl2 → MoCl2⁻ + Cp", "ωB97M-V": 1.44, "PBE0-D3(BJ)": 1.36, "r²SCAN-D4": 1.33, "B2GP-PLYP-D3(BJ)": 1.6, "CCSD(T)": 1.5}, {"member": "e⁻ + BCpCl2 → BCl2⁻ + Cp", "ωB97M-V": 2.26, "PBE0-D3(BJ)": 2.35, "r²SCAN-D4": 2.22, "B2GP-PLYP-D3(BJ)": 2.42, "CCSD(T)": 2.26}, {"member": "e⁻ + AlCpCl2 → AlCl2⁻ + Cp", "ωB97M-V": 1.09, "PBE0-D3(BJ)": 1.14, "r²SCAN-D4": 1.15, "B2GP-PLYP-D3(BJ)": 1.16, "CCSD(T)": 1.08}, {"member": "e⁻ + GaCpCl2 → GaCl2⁻ + Cp", "ωB97M-V": -0.53, "PBE0-D3(BJ)": -0.4, "r²SCAN-D4": -0.44, "B2GP-PLYP-D3(BJ)": -0.28, "CCSD(T)": -0.37}, {"member": "e⁻ + InCpCl2 → InCl2⁻ + Cp", "ωB97M-V": -1.12, "PBE0-D3(BJ)": -1.08, "r²SCAN-D4": -1.15, "B2GP-PLYP-D3(BJ)": -1.03, "CCSD(T)": -1.08}, {"member": "e⁻ + SiCpCl2 → SiCl2⁻ + Cp", "ωB97M-V": 0.03, "PBE0-D3(BJ)": 0.11, "r²SCAN-D4": 0.05, "B2GP-PLYP-D3(BJ)": 0.21, "CCSD(T)": 0.14}], "agreement": {"margin": 0.05, "all methods": {"on_each_member's_sign": {"agree": 7, "disagree": 0, "too_close_to_tell": 1}, "on_each_pair's_order": {"agree": 27, "disagree": 0, "too_close_to_tell": 1}}, "PBE0-D3(BJ) against ωB97M-V": {"on_each_member's_sign": {"agree": 7, "disagree": 0, "too_close_to_tell": 1}, "on_each_pair's_order": {"agree": 27, "disagree": 0, "too_close_to_tell": 1}, "mean_difference": 0.0788, "mean_absolute_difference_as_percent_of_the_mean_size": 6.1, "mean_absolute_difference_in_changes_between_members_as_percent_of_their_mean_size": 4.6}, "r²SCAN-D4 against ωB97M-V": {"on_each_member's_sign": {"agree": 7, "disagree": 0, "too_close_to_tell": 1}, "on_each_pair's_order": {"agree": 27, "disagree": 0, "too_close_to_tell": 1}, "mean_difference": 0.02, "mean_absolute_difference_as_percent_of_the_mean_size": 4.0, "mean_absolute_difference_in_changes_between_members_as_percent_of_their_mean_size": 5.0}, "B2GP-PLYP-D3(BJ) against ωB97M-V": {"on_each_member's_sign": {"agree": 7, "disagree": 0, "too_close_to_tell": 1}, "on_each_pair's_order": {"agree": 27, "disagree": 0, "too_close_to_tell": 1}, "mean_difference": 0.163, "mean_absolute_difference_as_percent_of_the_mean_size": 10.0, "mean_absolute_difference_in_changes_between_members_as_percent_of_their_mean_size": 3.6}, "CCSD(T) against ωB97M-V": {"on_each_member's_sign": {"agree": 7, "disagree": 0, "too_close_to_tell": 1}, "on_each_pair's_order": {"agree": 27, "disagree": 0, "too_close_to_tell": 1}, "mean_difference": 0.0562, "mean_absolute_difference_as_percent_of_the_mean_size": 3.6, "mean_absolute_difference_in_changes_between_members_as_percent_of_their_mean_size": 3.6}}}]}